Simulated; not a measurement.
{"formula": "CaMgPt", "space_group": "P-62m", "property": "relaxed structure and formation energy", "method": {"name": "r²SCAN", "program": "our DFT code", "known_error": "On alloys and other crystals with few anions or none in our tests, it missed measured formation enthalpies by 0.05 eV per atom and volumes by 1.5% on average. Its competing phases and elements may have used any of our builds. Put on one zero, their energies agreed within 0.13 meV per atom in nine of ten, but about one magnetic run in fifty ended in another state."}, "notes": ["A learned potential took the relaxation's first steps, and DFT finished it. No distortion of lower symmetry was looked for, except any that an order of spins or orbitals brings, so the crystal may be unstable against one.", "The values with spin–orbit coupling rest on a further run, with no atom moved. All the others leave it out. In our tests on six compounds, our DFT code and VASP differed by 0.01 eV per atom on average in the coupling's effect on the formation energy.", "The hull is built from a list of measured and predicted phases of these elements, in the same method. Most of those were relaxed by a learned potential and then loosely by DFT, which in a few left the potential's cell as it was.", "In our tests the cohesive energies of 22 transition metals missed by 0.4 eV per atom on average, and a compound carries its elements' errors in proportion.", "The states at the Fermi level are averaged over about 0.1 eV.", "A label such as Pt1 counts that element's sites, in the structure's order.", "The formation energy is relative to fcc Ca, hcp Mg and fcc Pt."], "structure": {"cell": {"a": 7.269, "c": 4.241}, "sites": [["Ca", "3f", 0.414, 0, 0], ["Mg", "3g", 0.7558, 0, 0.5], ["Pt", "1a", 0, 0, 0], ["Pt", "2d", "1/3", "2/3", 0.5]], "relaxed_in": "r²SCAN", "before_relaxation": {"source": "a calculated one from the Open Quantum Materials Database", "space_group": "P-62m", "cell": {"a": 7.25, "c": 4.265}, "sites": [["Ca", "3f", 0.416, 0, 0], ["Mg", "3g", 0.7554, 0, 0.5], ["Pt", "1a", 0, 0, 0], ["Pt", "2d", "1/3", "2/3", 0.5]]}}, "values": {"formation_energy_eV_per_atom": -0.862, "energy_above_hull_meV_per_atom": 10, "cohesive_energy_eV_per_atom": 4.02, "band_gap_eV": 0.0, "states_at_fermi_level_per_eV_per_atom": 0.33, "unenhanced_sommerfeld_coefficient_mJ_per_K2_per_mol_of_atoms": 0.79, "density_g_per_cm3": 6.66, "volume_Å3_per_atom": 21.56, "magnetic_order": "none", "formation_energy_with_spin_orbit_eV_per_atom": -0.827, "band_gap_with_spin_orbit_eV": 0.0, "states_at_fermi_level_with_spin_orbit_per_eV_per_atom": 0.36, "dimensions_of_bonding": 3, "is_polar": false, "nearest_neighbours_Å": {"Mg–Pt": 2.77, "Ca–Pt": 3.01}, "neighbours": {"Ca": "5 Pt (1 at 3.01 and 4 at 3.05 Å) and 6 Mg (2 at 3.27 and 4 at 3.37 Å)", "Mg": "4 Pt (2 at 2.77 and 2 at 2.80 Å), 2 Mg at 3.07 Å and 6 Ca (2 at 3.27 and 4 at 3.37 Å)", "Pt1": "6 Mg at 2.77 Å and 3 Ca at 3.01 Å", "Pt2": "3 Mg at 2.80 Å and 6 Ca at 3.05 Å"}, "shortest_distances_of_other_pairs_Å": {"Ca–Ca": 3.79}, "lowest_mixture_of_other_formulas": [{"formula": "Ca2MgPt2", "space_group": "Immm", "share_of_atoms": 0.556, "formation_energy_eV_per_atom": -0.936, "structure_is_from": "the Materials Project"}, {"formula": "CaMg2Pt", "space_group": "Pnma", "share_of_atoms": 0.444, "formation_energy_eV_per_atom": -0.683, "structure_is_by_analogy": true}], "energy_above_that_mixture_meV_per_atom": -38}, "notes_on_the_results": {"notes": ["The crystal lies 10 meV per atom above another structure of this formula, one built by analogy with a form of CaMgPd, in space group Pnma. That structure has a formation energy of −0.872 eV per atom and 21.6 Å³ per atom, and is listed with 12 atoms in its primitive cell. On its own mesh of k-points, that structure's gap is zero in r²SCAN.", "No lower state came from starting with parallel spins."]}, "run_times": {"relaxation_and_ground_state": ["The learned potential PET-MAD, first guess at the structure, which DFT may not use (9 atoms): 17 s on 4 vCPUs (AMD EPYC).", "Our DFT code, r²SCAN single point, 5 runs (9 atoms): from 8 s (200 k-points, light settings) to 21 s (588 k-points) on 4 vCPUs (AMD EPYC), summing to 81 s.", "Our DFT code, r²SCAN relaxation (9 atoms, 225 k-points, 4 steps): 16 s on 4 vCPUs (AMD EPYC).", "Our DFT code, r²SCAN relaxation (9 atoms, 588 k-points, 4 steps): 12 s on 16 vCPUs (AMD EPYC).", "Our DFT code, r²SCAN single point with band energies (9 atoms, 324 k-points, bands at 120 k-points): 12 s on 16 vCPUs (AMD EPYC).", "Our DFT code, r²SCAN single point with density of states (9 atoms, 112 k-points, 896-point k-mesh for the density of states): 19 s on 4 vCPUs (AMD EPYC).", "Our DFT code, r²SCAN+SOC single point with density of states (9 atoms, 112 k-points, 896-point k-mesh for the density of states): 22 s on 16 vCPUs (AMD EPYC).", "Together these used 21 vCPU-minutes."]}}